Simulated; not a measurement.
{"fragment": "CH3C(CH2)CH3", "formula": "C4H8", "face": "θ-CuAl₂(101)", "about": "Part of a network of reactions for the thermal atomic layer deposition of CuAl2 on itself. The slab was cut from the crystal at rev-vdW-DF2's lattice (a = 6.044, c = 4.870 Å), and is 6.3 Å thick, with its lowest 42% of atoms held and Al and Cu outermost. In rev-vdW-DF2 its surface energy is 20% above that of the lowest face that was tried, (001), at chemical potentials midway between those of the film's equilibria with its two neighbouring solids. In rev-vdW-DF2's tests of this slab with Cl, CO and an adatom, a finer k-mesh than the energies' moved an energy of adsorption by up to 0.03 eV (2.5%), a wider cell (where the site was the same) by 0.01 eV (1.1%), and more held layers by 0.11 eV (10.4%), where the percentages are of those energies' mean size. By rev-vdW-DF2's static energies this ending would take up more Al even at the film's Al-poor limit, so a lone fragment here binds to a face that would probably be partly covered. The film is taken to be this form of the crystal, though it may grow in another, or be amorphous.", "method": "Plane-wave PAW DFT. rev-vdW-DF2 made the structures and vibrations, from starts that learned potentials proposed, and r²SCAN+rVV10, optB88-vdW and RPBE are single points on those structures. optB88-vdW is close kin to rev-vdW-DF2, so their agreement shows little, and RPBE has no dispersion, so it binds large fragments too weakly. A star marks what is adsorbed. Each fragment is alone in its cell on a clean face, where a film that grows is crowded and rough. Energies are electronic, with no zero-point energy unless they say so. The slab is Al48Cu24, with its lowest 30 atoms held, in a cell of 1.41 nm² by 25 Å, with a dipole correction. Its k-mesh is 2×2 shifted for structures and 3×3 shifted for energies, which are extrapolated from a Gaussian smearing of 0.2 eV. Each energy had a search for lower electronic states. rev-vdW-DF2's also tested for a magnet, and the other methods have spin only where it found one. Free molecules and solids were relaxed in rev-vdW-DF2 too, in cells and meshes of their own, and each method has one cutoff for them and the slab. Atoms count as bonded within 1.22 times the sum of their covalent radii plus 0.1 Å, and hollows of different stacking aren't told apart. Wavenumbers are with the slab held still, so by the reduced mass the stretch of a bond to one of its atoms is too low, by up to about half where that atom is much the lighter.", "search": "The learned potential PET-MAD relaxed 112 starts, which were made by docking it at random sites. It then tried 64 changes to the lowest. Another learned potential relaxed 144 more starts. DFT relaxed 5 of the proposed structures.", "known_errors": ["Against 9 binding energies of H, O and small molecules on Ru, Rh and Ir, derived from measurements, the mean absolute error was 0.33 eV (29% of the mean size) in rev-vdW-DF2, 0.49 (43%) in r²SCAN+rVV10, 0.33 (29%) in optB88-vdW and 0.29 (25%) in RPBE. In rev-vdW-DF2, all of them were too strong. RPBE's error is mostly that of NH₃ and two alkanes, which it binds too weakly or not at all. In rev-vdW-DF2, 7 differences between them of over 0.2 eV (0.61 on average) were 25% off, and 100% had the right sign. So rev-vdW-DF2 missed our pass mark (0.2 eV and 25%, with differences under 50% off and 85% right in sign). Trends between faces are barely tested. No measured case had a halogen, a precursor or a large ligand, or was on Mo or a compound.", "A random 75 early fragments were searched again, about three times as hard and from another seed. In rev-vdW-DF2 that found a state over 0.1 eV lower (3% of a mean formation energy) in 6 of them, by at most 0.8 eV. The larger ones among them had had about 50 to 65 starts on PET-MAD, where later ones have 112."], "adsorption_energy_eV": {"reaction": "CH3C(CH2)CH3(g) → CH3C(CH2)CH3*", "rev-vdW-DF2": -0.47, "r²SCAN+rVV10": -0.57, "optB88-vdW": -0.52, "RPBE": 0.16, "range": "0.73 eV, 170% of their mean size (0.10 eV without RPBE)", "signs": "differ, but only by RPBE's"}, "formation_energy_eV": {"reaction": "4 CH4(g) → CH3C(CH2)CH3* + 4 H2(g)", "rev-vdW-DF2": 2.83, "r²SCAN+rVV10": 3.13, "optB88-vdW": 2.75, "RPBE": 3.83, "range": "1.08 eV, 34% of their mean size (0.38 eV without RPBE)", "signs": "agree"}, "desorption": {"about": "Whole, by detailed balance with an ideal gas, assuming that every collision sticks with no barrier, on 15 sites a nm². It may react sooner. The adsorbate's atoms vibrate harmonically on a rigid slab, with imaginary modes and those under 50 cm⁻¹ raised to that, which understates the entropy of what is loosely bound.", "°C": [200, 300, 400], "rev-vdW-DF2_zero_point_change_on_adsorbing_eV": 0.01, "free_energy_of_adsorption_at_10_Pa_eV": {"rev-vdW-DF2": [0.68, 0.91, 1.13], "r²SCAN+rVV10": [0.58, 0.8, 1.03], "optB88-vdW": [0.63, 0.85, 1.08]}, "log10_rate_constant_per_s": {"rev-vdW-DF2": [11.3, 12.0, 12.4], "r²SCAN+rVV10": [10.2, 11.1, 11.6], "optB88-vdW": [10.7, 11.5, 12.0], "range": [1.1, 0.9, 0.8]}, "unbound_at_this_structure_or_too_weakly_bound_for_a_rate_in": ["RPBE"]}, "in_rev-vdW-DF2": {"bonded": "C to 1 Al", "bonds_to_the_slab_Å": {"C1–Al(s)": [2.53]}, "own_bonds_Å": {"C1–C4": 1.36, "C4–C5": 1.49, "C4–C9": 1.49}, "bader_charge_e": -0.06, "bader_charges_e": {"C1": -0.24, "C4": -0.0, "C5": 0.01, "C9": 0.01}, "work_function_eV": {"clean": 4.6, "with_it": 4.01}, "largest_move_of_a_slab_atom_Å": 0.07, "wavenumbers_cm-1": "32 42 63 76 106 128 139 184 382 424 437 737 807 868 930 952 974 1042 1052 1276 1352 1355 1366 1401 1416 1424 1442 1576 2888 2906 2958 2963 3020 3022 3025 3110", "poses_and_their_eV_above_it_on_the_structures_mesh": [["C to 1 Al", 0.0], ["C to 1 Al and 1 Cu; C to 1 Cu", 0.2], ["C to 1 Al (×2)", 0.26]], "structure_Å": "C1 0.00 0.00 2.46; H2 0.96 -0.51 2.35; H3 0.02 1.09 2.48; C4 -1.10 -0.68 2.88; C5 -1.11 -2.17 2.99; H6 -1.88 -2.60 2.32; H7 -1.38 -2.48 4.01; H8 -0.14 -2.61 2.72; C9 -2.39 0.02 3.18; H10 -2.33 1.10 3.00; H11 -3.21 -0.39 2.55; H12 -2.69 -0.16 4.23; Al(s) -0.55 0.07 0.00"}, "run_times": ["a search for a fragment's poses with the learned potential PET-MAD (84 atoms): 384 s on 16 vCPUs (AMD EPYC).", "relaxations with a learned potential, and not DFT (84 atoms): 31 s on one shared H100.", "rev-vdW-DF2 relaxation of a slab, 6 runs (72 to 84 atoms): 53 to 623 s each on 16 vCPUs (AMD EPYC, Intel Xeon).", "rev-vdW-DF2 single point on a slab, with a search for lower electronic states, 3 runs (72 to 84 atoms): 18 to 527 s each on 16 vCPUs (AMD EPYC, Intel Xeon).", "r²SCAN+rVV10 single point on a slab, with a search for lower electronic states, 2 runs (72 to 84 atoms): 186 to 322 s each on 16 vCPUs (Intel Xeon).", "optB88-vdW single point on a slab, with a search for lower electronic states, 2 runs (72 to 84 atoms): 32 to 60 s each on 16 vCPUs (AMD EPYC, Intel Xeon).", "RPBE single point on a slab, with a search for lower electronic states, 2 runs (72 to 84 atoms): 27 to 59 s each on 16 vCPUs (AMD EPYC, Intel Xeon).", "rev-vdW-DF2 force constants of an adsorbate by finite differences in the DFT code, 2 runs (84 atoms): 464 to 485 s each on 16 vCPUs (AMD EPYC)."]}